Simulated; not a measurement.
{"material": "Pd₃Sn on AlP(001)", "family": "metallic compounds on III–V and II–VI semiconductors", "design": {"semiconductor": "AlP", "face": "(001)", "contact": "Pd3Sn"}, "name": "Pd₃Sn on AlP(001)", "semiconductor": "AlP", "semiconductor_face": "(001)", "contact": "Pd3Sn", "contact_structure": "relaxed from COD 9004160", "contact_space_group": "Pm-3m", "spin": "none, so any magnetic order is left out", "terminating_element": null, "segregated_element": null, "method": "Periodic cells of alternating semiconductor and contact, each with two interfaces and its own orientation of the contact, which takes the strain. The learned potential PET-MAD chose each cell's endings and arrangement. Our DFT code then relaxed all but the semiconductor's middle in r²SCAN (PAW, 480 eV). A barrier joins r²SCAN's Fermi level to the bulk's HSE06 band edges through the electrostatic potential in that middle, with spin–orbit coupling in the valence edge. It and the interface energy are means of the cell's two interfaces. The interface energy is against the bulk semiconductor and the strained contact, whose strain energy is the learned potential's, at the chemical potentials given, which are in the middle of any range that is left free, and against the pure element for any added atoms. That with no reservoir has each cell at the potentials that favour it least, of those that the two crystals allow. A relaxation has settled once its forces are under 0.12 eV/Å and the next step promises under 0.03 eV, or once they are under 0.35 eV/Å and two steps have gained under 0.03 eV.", "check_against_measurements": {"summary": "This method failed its comparison with measurements on such contacts. Against 47 published barriers of cleanly laid contacts on III–V crystals, nearly all pure metals and two on an antimony-covered face, it was 0.30 eV off (root mean square), and 0.19 eV too low on average. The difference between two contacts on one crystal was 0.22 eV off, which is worse than the 0.17 eV of predicting none, though the difference between two semiconductors under one metal did beat that. These compounds, the ordered alloys and interface energies are unchecked. So these values are this method's, and aren't known to be a real contact's.", "properties": {}}, "notes": ["every interface is clean and at 0 K; the search lets the outer 3 to 4 Å of each crystal mix, which for a reactive metal can take up most or all of the contact, as that may be only 11 Å thick", "the search is short and can miss the lowest arrangement, and the barriers have no image lowering or band bending", "the k-mesh is shifted to leave out the zone's centre, so states at a band's very edge aren't sampled; a negative barrier means that the Fermi level lies in the band, and its size is rough", "VASP supplied the band edges' small steps from the k-mesh to the true extrema, and the spin–orbit shift"], "caution": "Some of these results are doubtful; see the notes after them.", "electron_barrier_eV": 0.82, "hole_barrier_eV": 1.44, "hse06_band_gap_eV": 2.26, "interface_energy_J_per_m2": 0.62, "interface_energy_with_no_reservoir_J_per_m2": 1.29, "values_are": "means over the cells", "cells_without_a_result": 0, "barrier_standard_error_eV": 0.07, "barrier_standard_error_is": "from the 0.14 eV by which such a contact's cells usually scatter", "chemical_potentials_against_the_elements_eV": {"Al": -0.75, "P": -0.75, "Pd": -0.36, "Sn": -1.08}, "cells": [{"contact_face": "(100)", "contact_strains_percent": [-3.3, -3.3], "area_angstrom2": 59.9, "formula": "Al33P32Pd45Sn12", "electron_barrier_eV": 0.71, "hole_barrier_eV": 1.55, "interface_energy_J_per_m2": 0.34, "rough_electron_barriers_at_the_semiconductors_upper_and_lower_faces_from_the_field_in_its_middle_eV": [0.55, 0.88], "depth_of_the_deepest_atom_whose_bonding_differs_from_the_bulks_angstrom": 4.1, "k_mesh": [4, 4, 1], "largest_force_eV_per_angstrom": 0.114, "relaxation_settled": true, "thickest_mixed_layer_angstrom": 0.5, "contact_atoms": 57, "contact_atoms_over_3.6_angstrom_from_the_semiconductors": 36, "structure_from_the_learned_potential": {"lattice_angstrom": [[7.738, 0.0, 0.0], [0.0, 7.738, 0.0], [0.001, -1.946, 36.408]], "species": ["Sn", "Sn", "Sn", "Sn", "Pd", "Pd", "Pd", "Pd", "Pd", "Pd", "Pd", "Pd", "Pd", "Pd", "Pd", "Pd", "P", "P", "P", "P", "Al", "Al", "Al", "Al", "P", "P", "P", "P", "Al", "Al", "Al", "Al", "P", "P", "P", "P", "Al", "Al", "Al", "Al", "P", "P", "P", "P", "Al", "Al", "Al", "Al", "P", "P", "P", "P", "Al", "Al", "Al", "Al", "P", "P", "P", "P", "Al", "Al", "Al", "Al", "P", "P", "P", "P", "Al", "Al", "Al", "Al", "P", "P", "P", "P", "Pd", "Al", "Al", "Al", "Al", "Al", "Pd", "Pd", "Pd", "Pd", "Pd", "Pd", "Pd", "Pd", "Pd", "Pd", "Pd", "Pd", "Sn", "Sn", "Sn", "Sn", "Pd", "Pd", "Pd", "Pd", "Pd", "Pd", "Pd", "Pd", "Pd", "Sn", "Pd", "Sn", "Pd", "Sn", "Pd", "Sn", "Pd", "Pd", "Pd", "Pd", "Pd", "Pd", "Pd", "Pd"], "cartesian_positions_angstrom": [[1.936, 7.748, -13.911], [5.805, 3.879, -13.912], [1.936, 3.881, -13.872], [5.806, 0.012, -13.872], [7.738, 5.814, -13.675], [0.004, 1.945, -13.676], [3.873, 5.814, -13.676], [3.869, 1.945, -13.675], [1.935, 6.272, -11.622], [5.804, 2.403, -11.621], [1.936, 1.48, -11.614], [5.805, 5.349, -11.614], [0.442, 3.878, -11.55], [4.312, 7.747, -11.55], [3.427, 3.879, -11.548], [7.296, 7.748, -11.547], [0.001, 1.949, -10.303], [3.871, 1.946, -10.305], [0.002, 5.815, -10.305], [3.87, 5.818, -10.303], [5.808, 5.795, -8.89], [1.939, 1.925, -8.89], [1.938, 5.812, -8.891], [5.807, 1.943, -8.891], [5.805, 7.739, -7.54], [1.935, 3.87, -7.539], [1.935, 0.0, -7.523], [5.804, 3.87, -7.523], [3.866, 3.87, -6.153], [3.874, 0.0, -6.153], [0.004, 3.869, -6.153], [-0.003, 0.0, -6.153], [3.869, 5.804, -4.788], [3.869, 1.935, -4.788], [0.0, 5.804, -4.788], [0.0, 1.935, -4.788], [5.804, 1.935, -3.42], [5.804, 5.804, -3.42], [1.935, 1.935, -3.42], [1.935, 5.804, -3.42], [5.804, 3.869, -2.052], [5.804, 0.0, -2.052], [1.935, 3.869, -2.052], [1.935, 0.0, -2.052], [0.0, 0.0, -0.684], [0.0, 3.869, -0.684], [3.869, 0.0, -0.684], [3.869, 3.869, -0.684], [0.0, 1.935, 0.684], [0.0, 5.804, 0.684], [3.869, 1.935, 0.684], [3.869, 5.804, 0.684], [1.935, 5.804, 2.052], [1.935, 1.935, 2.052], [5.804, 5.804, 2.052], [5.804, 1.935, 2.052], [1.935, 0.0, 3.42], [1.935, 3.869, 3.42], [5.804, 0.0, 3.42], [5.804, 3.869, 3.42], [3.869, 3.869, 4.788], [3.869, 0.0, 4.788], [7.738, 3.869, 4.788], [7.738, 0.0, 4.788], [3.879, 5.803, 6.19], [3.936, 1.934, 6.145], [7.726, 5.803, 6.19], [7.672, 1.934, 6.145], [1.935, 1.937, 7.328], [1.934, 5.803, 7.513], [5.802, 5.803, 7.6], [5.803, 1.934, 7.64], [1.934, 0.145, 8.876], [1.937, 3.721, 8.879], [5.801, 7.721, 8.994], [5.802, 3.884, 8.995], [1.933, 5.802, 10.07], [7.701, 7.633, 10.476], [7.702, 3.975, 10.477], [3.9, 7.633, 10.478], [3.901, 3.976, 10.479], [1.932, 1.933, 10.559], [0.022, 1.933, 12.066], [3.838, 1.934, 12.07], [7.694, 5.804, 12.2], [3.905, 5.803, 12.202], [5.801, 3.813, 12.187], [5.8, 0.054, 12.187], [1.931, 7.684, 12.268], [1.93, 3.919, 12.27], [7.72, 3.837, 14.327], [3.88, 0.029, 14.327], [3.881, 3.836, 14.327], [7.721, 0.028, 14.327], [5.801, 5.803, 14.233], [1.932, 1.933, 14.264], [5.802, 1.933, 14.264], [1.933, 5.802, 14.317], [1.934, -0.001, 16.382], [3.875, 5.802, 16.365], [1.934, 3.868, 16.382], [3.867, 1.933, 16.398], [5.803, -0.002, 16.386], [-0.008, 5.802, 16.365], [5.803, 3.868, 16.386], [0.0, 1.933, 16.397], [3.868, -0.007, 18.471], [1.935, 5.802, 18.433], [3.868, 3.874, 18.47], [1.935, 1.933, 18.443], [0.0, -0.007, 18.471], [5.804, 5.802, 18.437], [0.001, 3.874, 18.47], [5.804, 1.933, 18.443], [1.936, -0.003, 20.545], [3.878, 5.803, 20.545], [1.936, 3.872, 20.545], [3.862, 1.934, 20.543], [5.805, 0.002, 20.546], [-0.008, 5.803, 20.544], [5.806, 3.866, 20.545], [0.009, 1.934, 20.543]]}, "structure_relaxed_in_r2scan": {"lattice_angstrom": [[7.738, 0.0, 0.0], [0.0, 7.738, 0.0], [-0.001, -1.944, 36.428]], "species": ["Sn", "Sn", "Sn", "Sn", "Pd", "Pd", "Pd", "Pd", "Pd", "Pd", "Pd", "Pd", "Pd", "Pd", "Pd", "Pd", "P", "P", "P", "P", "Al", "Al", "Al", "Al", "P", "P", "P", "P", "Al", "Al", "Al", "Al", "P", "P", "P", "P", "Al", "Al", "Al", "Al", "P", "P", "P", "P", "Al", "Al", "Al", "Al", "P", "P", "P", "P", "Al", "Al", "Al", "Al", "P", "P", "P", "P", "Al", "Al", "Al", "Al", "P", "P", "P", "P", "Al", "Al", "Al", "Al", "P", "P", "P", "P", "Pd", "Al", "Al", "Al", "Al", "Al", "Pd", "Pd", "Pd", "Pd", "Pd", "Pd", "Pd", "Pd", "Pd", "Pd", "Pd", "Pd", "Sn", "Sn", "Sn", "Sn", "Pd", "Pd", "Pd", "Pd", "Pd", "Pd", "Pd", "Pd", "Pd", "Sn", "Pd", "Sn", "Pd", "Sn", "Pd", "Sn", "Pd", "Pd", "Pd", "Pd", "Pd", "Pd", "Pd", "Pd"], "cartesian_positions_angstrom": [[1.935, 7.747, -13.911], [5.804, 3.878, -13.908], [1.935, 3.878, -13.852], [5.804, 0.008, -13.85], [7.738, 5.811, -13.737], [-0.0, 1.944, -13.736], [3.87, 5.811, -13.736], [3.87, 1.943, -13.737], [1.935, 6.217, -11.686], [5.804, 2.347, -11.681], [1.935, 1.539, -11.686], [5.804, 5.409, -11.681], [0.392, 3.876, -11.537], [4.261, 7.746, -11.538], [3.479, 3.877, -11.538], [7.349, 7.746, -11.54], [0.002, 1.941, -10.264], [3.868, 1.942, -10.264], [0.002, 5.811, -10.264], [3.867, 5.81, -10.264], [5.804, 5.81, -8.894], [1.935, 1.94, -8.891], [1.935, 5.803, -8.89], [5.804, 1.934, -8.894], [5.804, 7.741, -7.526], [1.935, 3.871, -7.524], [1.935, 0.002, -7.532], [5.804, 3.872, -7.535], [3.873, 3.87, -6.163], [3.868, 0.0, -6.163], [-0.003, 3.87, -6.163], [0.003, 0.0, -6.163], [3.869, 5.804, -4.788], [3.869, 1.935, -4.788], [0.0, 5.804, -4.788], [0.0, 1.935, -4.788], [5.804, 1.935, -3.42], [5.804, 5.804, -3.42], [1.935, 1.935, -3.42], [1.935, 5.804, -3.42], [5.804, 3.869, -2.052], [5.804, 0.0, -2.052], [1.935, 3.869, -2.052], [1.935, 0.0, -2.052], [0.0, 0.0, -0.684], [0.0, 3.869, -0.684], [3.869, 0.0, -0.684], [3.869, 3.869, -0.684], [0.0, 1.935, 0.684], [0.0, 5.804, 0.684], [3.869, 1.935, 0.684], [3.869, 5.804, 0.684], [1.935, 5.804, 2.052], [1.935, 1.935, 2.052], [5.804, 5.804, 2.052], [5.804, 1.935, 2.052], [1.935, 0.0, 3.42], [1.935, 3.869, 3.42], [5.804, 0.0, 3.42], [5.804, 3.869, 3.42], [3.869, 3.869, 4.788], [3.869, 0.0, 4.788], [7.738, 3.869, 4.788], [7.738, 0.0, 4.788], [3.89, 5.804, 6.188], [3.946, 1.934, 6.144], [7.716, 5.804, 6.187], [7.662, 1.935, 6.144], [1.934, 1.935, 7.318], [1.934, 5.803, 7.501], [5.803, 5.803, 7.631], [5.803, 1.934, 7.664], [1.934, 0.148, 8.86], [1.934, 3.72, 8.861], [5.803, 7.728, 9.025], [5.803, 3.878, 9.025], [1.933, 5.803, 10.04], [7.722, 7.63, 10.488], [7.723, 3.976, 10.488], [3.882, 7.63, 10.488], [3.882, 3.975, 10.488], [1.933, 1.933, 10.54], [-0.0, 1.934, 12.044], [3.866, 1.934, 12.044], [7.74, 5.803, 12.205], [3.864, 5.803, 12.204], [5.802, 3.849, 12.178], [5.802, 0.018, 12.179], [1.933, 7.73, 12.269], [1.933, 3.876, 12.269], [7.729, 3.839, 14.317], [3.874, 0.028, 14.317], [3.875, 3.838, 14.317], [7.73, 0.027, 14.317], [5.802, 5.803, 14.193], [1.933, 1.933, 14.264], [5.803, 1.933, 14.218], [1.934, 5.802, 14.329], [1.934, 0.029, 16.39], [3.854, 5.802, 16.357], [1.934, 3.837, 16.389], [3.903, 1.933, 16.384], [5.803, -0.034, 16.375], [0.013, 5.802, 16.357], [5.803, 3.9, 16.376], [-0.036, 1.933, 16.384], [3.874, -0.008, 18.48], [1.934, 5.803, 18.437], [3.872, 3.875, 18.48], [1.934, 1.933, 18.441], [-0.006, -0.008, 18.48], [5.804, 5.802, 18.455], [-0.004, 3.874, 18.48], [5.803, 1.934, 18.452], [1.935, -0.007, 20.549], [3.878, 5.802, 20.553], [1.934, 3.874, 20.55], [3.859, 1.933, 20.545], [5.804, 0.005, 20.558], [-0.008, 5.803, 20.553], [5.804, 3.861, 20.558], [0.011, 1.933, 20.545]]}}, {"contact_face": "(110)", "contact_strains_percent": [2.5, -3.3], "area_angstrom2": 89.8, "formula": "Al51P48Pd57Sn16", "electron_barrier_eV": 0.8, "hole_barrier_eV": 1.46, "interface_energy_J_per_m2": 0.6, "rough_electron_barriers_at_the_semiconductors_upper_and_lower_faces_from_the_field_in_its_middle_eV": [0.73, 0.86], "k_mesh": [4, 2, 1], "largest_force_eV_per_angstrom": 0.046, "relaxation_settled": true, "thickest_mixed_layer_angstrom": 0.7, "contact_atoms": 73, "contact_atoms_over_3.6_angstrom_from_the_semiconductors": 42, "structure_from_the_learned_potential": {"lattice_angstrom": [[7.738, 0.0, 0.0], [0.0, 11.608, 0.0], [0.704, 3.929, 35.341]], "species": ["Pd", "Pd", "Pd", "Pd", "Pd", "Pd", "Pd", "Pd", "Sn", "Sn", "Sn", "Sn", "Pd", "Pd", "Pd", "Pd", "Al", "Pd", "Pd", "Pd", "Pd", "Al", "Pd", "Pd", "Pd", "Pd", "Al", "Al", "P", "P", "P", "P", "P", "P", "Al", "Al", "Al", "Al", "Al", "Al", "P", "P", "P", "P", "P", "P", "Al", "Al", "Al", "Al", "Al", "Al", "P", "P", "P", "P", "P", "P", "Al", "Al", "Al", "Al", "Al", "Al", "P", "P", "P", "P", "P", "P", "Al", "Al", "Al", "Al", "Al", "Al", "P", "P", "P", "P", "P", "P", "Al", "Al", "Al", "Al", "Al", "Al", "P", "P", "P", "P", "P", "P", "Al", "Al", "Al", "Al", "Al", "Al", "P", "P", "P", "P", "P", "P", "Al", "Al", "Al", "Al", "Al", "Al", "P", "P", "P", "P", "P", "P", "Al", "Pd", "Al", "Al", "Al", "Al", "Pd", "Pd", "Pd", "Pd", "Pd", "Pd", "Pd", "Pd", "Pd", "Pd", "Pd", "Sn", "Sn", "Pd", "Sn", "Sn", "Pd", "Pd", "Pd", "Pd", "Pd", "Pd", "Pd", "Pd", "Pd", "Pd", "Pd", "Pd", "Sn", "Sn", "Sn", "Sn", "Pd", "Pd", "Pd", "Pd", "Pd", "Pd", "Pd", "Pd", "Pd", "Pd", "Pd", "Pd", "Sn", "Sn", "Sn", "Sn"], "cartesian_positions_angstrom": [[5.114, 8.248, -15.336], [5.088, 11.116, -15.344], [5.109, 2.439, -15.361], [1.22, 5.318, -15.358], [5.082, 5.319, -15.356], [1.196, 2.434, -15.358], [1.224, 8.253, -15.323], [1.248, 11.111, -15.325], [7.018, 1.006, -14.049], [7.021, 6.729, -14.047], [3.156, 1.029, -14.043], [3.154, 6.742, -14.045], [7.009, 3.886, -13.908], [3.138, 3.869, -13.915], [7.048, 9.695, -13.82], [3.21, 9.669, -13.811], [1.309, 9.712, -12.341], [1.272, 5.398, -12.393], [1.252, 2.365, -12.396], [5.136, 2.356, -12.396], [5.122, 5.387, -12.392], [5.19, 9.606, -12.298], [7.33, 7.851, -11.697], [3.486, 11.504, -11.696], [7.314, 11.526, -11.68], [3.414, 7.829, -11.672], [7.13, 3.885, -11.449], [3.259, 3.866, -11.452], [3.865, 1.809, -10.319], [-0.009, 5.94, -10.317], [-0.007, 1.826, -10.315], [3.856, 5.921, -10.311], [7.719, 9.682, -10.215], [3.849, 9.675, -10.207], [5.79, 5.828, -8.93], [1.924, 1.909, -8.931], [5.79, 1.911, -8.928], [1.917, 5.827, -8.927], [5.792, 9.673, -8.846], [1.918, 9.669, -8.847], [5.797, 3.87, -7.57], [1.928, 3.867, -7.57], [5.809, 7.731, -7.511], [5.809, 0.009, -7.51], [1.94, 0.007, -7.512], [1.939, 7.73, -7.508], [3.873, 0.002, -6.147], [3.863, 3.87, -6.177], [3.874, 7.737, -6.147], [0.004, 0.002, -6.147], [-0.006, 3.869, -6.178], [0.003, 7.736, -6.146], [3.869, 1.935, -4.788], [3.869, 5.804, -4.788], [3.869, 9.673, -4.788], [0.0, 1.935, -4.788], [0.0, 5.804, -4.788], [0.0, 9.673, -4.788], [5.804, 9.673, -3.42], [5.804, 1.935, -3.42], [5.804, 5.804, -3.42], [1.935, 9.673, -3.42], [1.935, 1.935, -3.42], [1.935, 5.804, -3.42], [5.804, 11.608, -2.052], [5.804, 3.869, -2.052], [5.804, 7.738, -2.052], [1.935, 11.608, -2.052], [1.935, 3.869, -2.052], [1.935, 7.738, -2.052], [0.0, 7.738, -0.684], [0.0, 0.0, -0.684], [0.0, 3.869, -0.684], [3.869, 7.738, -0.684], [3.869, 0.0, -0.684], [3.869, 3.869, -0.684], [0.0, 9.673, 0.684], [0.0, 1.935, 0.684], [0.0, 5.804, 0.684], [3.869, 9.673, 0.684], [3.869, 1.935, 0.684], [3.869, 5.804, 0.684], [1.935, 5.804, 2.052], [1.935, 9.673, 2.052], [1.935, 1.935, 2.052], [5.804, 5.804, 2.052], [5.804, 9.673, 2.052], [5.804, 1.935, 2.052], [1.935, 7.738, 3.42], [1.935, 11.608, 3.42], [1.935, 3.869, 3.42], [5.804, 7.738, 3.42], [5.804, 11.608, 3.42], [5.804, 3.869, 3.42], [3.869, 3.869, 4.788], [3.869, 7.738, 4.788], [3.869, 0.0, 4.788], [7.738, 3.869, 4.788], [7.738, 7.738, 4.788], [7.738, 0.0, 4.788], [3.869, 5.8, 6.163], [3.868, 9.678, 6.169], [3.87, 1.937, 6.19], [7.739, 5.789, 6.139], [7.736, 9.683, 6.162], [7.739, 1.935, 6.173], [1.922, 5.773, 7.507], [5.817, 5.772, 7.506], [5.805, 9.692, 7.536], [1.931, 9.694, 7.536], [5.816, 1.934, 7.554], [1.924, 1.935, 7.555], [1.846, 7.712, 8.847], [5.891, 7.711, 8.85], [5.815, 0.012, 8.96], [1.92, 0.013, 8.962], [5.817, 3.872, 8.951], [1.918, 3.873, 8.951], [3.867, 7.871, 10.003], [7.738, 8.125, 10.21], [7.737, 10.688, 10.224], [7.738, 4.741, 10.269], [3.87, 4.634, 10.267], [3.869, 11.044, 10.324], [2.099, 6.38, 11.161], [5.632, 6.381, 11.16], [5.476, 9.293, 11.368], [2.258, 9.293, 11.368], [5.915, 0.544, 11.348], [1.82, 0.544, 11.35], [1.93, 3.465, 11.361], [5.811, 3.464, 11.361], [7.736, 10.489, 12.719], [-0.001, 5.048, 12.714], [3.868, 4.945, 12.81], [3.869, 2.003, 12.763], [7.738, 2.054, 12.778], [3.867, 10.872, 12.905], [7.738, 7.792, 12.882], [3.868, 7.755, 12.997], [5.939, 0.566, 14.192], [1.794, 0.565, 14.194], [1.905, 3.467, 14.186], [5.829, 3.468, 14.187], [5.828, 6.349, 14.262], [1.907, 6.349, 14.262], [1.969, 9.28, 14.283], [5.764, 9.281, 14.283], [7.736, 2.063, 15.721], [7.736, 7.834, 15.683], [3.866, 1.961, 15.562], [3.867, 7.778, 15.735], [7.737, 10.704, 15.694], [7.738, 4.874, 15.691], [3.868, 10.748, 15.695], [3.868, 4.899, 15.668], [1.942, 9.266, 17.131], [2.001, 3.446, 17.082], [5.791, 9.265, 17.133], [5.734, 3.446, 17.079], [1.939, 0.568, 17.081], [1.905, 6.344, 17.121], [5.794, 0.567, 17.078], [5.828, 6.343, 17.122], [7.738, 10.735, 18.531], [7.738, 4.841, 18.52], [3.865, 10.739, 18.543], [3.864, 4.923, 18.546], [7.736, 7.815, 18.508], [7.739, 2.012, 18.55], [3.866, 7.794, 18.524], [3.866, 1.99, 18.561]]}, "structure_relaxed_in_r2scan": {"lattice_angstrom": [[7.738, 0.0, 0.0], [0.0, 11.608, 0.0], [0.714, 3.94, 35.343]], "species": ["Pd", "Pd", "Pd", "Pd", "Pd", "Pd", "Pd", "Pd", "Sn", "Sn", "Sn", "Sn", "Pd", "Pd", "Pd", "Pd", "Al", "Pd", "Pd", "Pd", "Pd", "Al", "Pd", "Pd", "Pd", "Pd", "Al", "Al", "P", "P", "P", "P", "P", "P", "Al", "Al", "Al", "Al", "Al", "Al", "P", "P", "P", "P", "P", "P", "Al", "Al", "Al", "Al", "Al", "Al", "P", "P", "P", "P", "P", "P", "Al", "Al", "Al", "Al", "Al", "Al", "P", "P", "P", "P", "P", "P", "Al", "Al", "Al", "Al", "Al", "Al", "P", "P", "P", "P", "P", "P", "Al", "Al", "Al", "Al", "Al", "Al", "P", "P", "P", "P", "P", "P", "Al", "Al", "Al", "Al", "Al", "Al", "P", "P", "P", "P", "P", "P", "Al", "Al", "Al", "Al", "Al", "Al", "P", "P", "P", "P", "P", "P", "Al", "Pd", "Al", "Al", "Al", "Al", "Pd", "Pd", "Pd", "Pd", "Pd", "Pd", "Pd", "Pd", "Pd", "Pd", "Pd", "Sn", "Sn", "Pd", "Sn", "Sn", "Pd", "Pd", "Pd", "Pd", "Pd", "Pd", "Pd", "Pd", "Pd", "Pd", "Pd", "Pd", "Sn", "Sn", "Sn", "Sn", "Pd", "Pd", "Pd", "Pd", "Pd", "Pd", "Pd", "Pd", "Pd", "Pd", "Pd", "Pd", "Sn", "Sn", "Sn", "Sn"], "cartesian_positions_angstrom": [[5.1, 8.258, -15.344], [5.055, 11.1, -15.358], [5.119, 2.44, -15.348], [1.218, 5.308, -15.341], [5.078, 5.31, -15.337], [1.18, 2.436, -15.345], [1.189, 8.255, -15.341], [1.234, 11.1, -15.351], [7.004, 0.956, -14.071], [7.006, 6.759, -14.062], [3.141, 0.992, -14.065], [3.138, 6.773, -14.066], [7.037, 3.89, -13.875], [3.165, 3.86, -13.89], [7.026, 9.7, -13.814], [3.158, 9.659, -13.81], [1.264, 9.704, -12.365], [1.288, 5.42, -12.409], [1.26, 2.341, -12.418], [5.154, 2.333, -12.418], [5.133, 5.409, -12.406], [5.138, 9.621, -12.362], [7.293, 7.818, -11.668], [3.45, 11.531, -11.673], [7.29, 11.558, -11.653], [3.402, 7.794, -11.649], [7.14, 3.882, -11.444], [3.269, 3.861, -11.453], [3.887, 1.843, -10.313], [0.01, 5.9, -10.308], [0.016, 1.862, -10.304], [3.876, 5.879, -10.303], [7.721, 9.683, -10.228], [3.85, 9.67, -10.228], [5.805, 5.827, -8.929], [1.943, 1.912, -8.93], [5.808, 1.913, -8.929], [1.932, 5.825, -8.926], [5.784, 9.674, -8.866], [1.914, 9.671, -8.865], [5.81, 3.87, -7.564], [1.941, 3.868, -7.563], [5.806, 7.732, -7.518], [5.807, 0.008, -7.518], [1.939, 0.007, -7.519], [1.937, 7.73, -7.517], [3.872, 0.001, -6.154], [3.874, 3.87, -6.179], [3.871, 7.737, -6.153], [0.004, 0.002, -6.154], [0.005, 3.869, -6.18], [0.002, 7.737, -6.153], [3.869, 1.935, -4.788], [3.869, 5.804, -4.788], [3.869, 9.673, -4.788], [0.0, 1.935, -4.788], [0.0, 5.804, -4.788], [0.0, 9.673, -4.788], [5.804, 9.673, -3.42], [5.804, 1.935, -3.42], [5.804, 5.804, -3.42], [1.935, 9.673, -3.42], [1.935, 1.935, -3.42], [1.935, 5.804, -3.42], [5.804, 11.608, -2.052], [5.804, 3.869, -2.052], [5.804, 7.738, -2.052], [1.935, 11.608, -2.052], [1.935, 3.869, -2.052], [1.935, 7.738, -2.052], [0.0, 7.738, -0.684], [0.0, 0.0, -0.684], [0.0, 3.869, -0.684], [3.869, 7.738, -0.684], [3.869, 0.0, -0.684], [3.869, 3.869, -0.684], [0.0, 9.673, 0.684], [0.0, 1.935, 0.684], [0.0, 5.804, 0.684], [3.869, 9.673, 0.684], [3.869, 1.935, 0.684], [3.869, 5.804, 0.684], [1.935, 5.804, 2.052], [1.935, 9.673, 2.052], [1.935, 1.935, 2.052], [5.804, 5.804, 2.052], [5.804, 9.673, 2.052], [5.804, 1.935, 2.052], [1.935, 7.738, 3.42], [1.935, 11.608, 3.42], [1.935, 3.869, 3.42], [5.804, 7.738, 3.42], [5.804, 11.608, 3.42], [5.804, 3.869, 3.42], [3.869, 3.869, 4.788], [3.869, 7.738, 4.788], [3.869, 0.0, 4.788], [7.738, 3.869, 4.788], [7.738, 7.738, 4.788], [7.738, 0.0, 4.788], [3.869, 5.805, 6.158], [3.869, 9.671, 6.168], [3.869, 1.936, 6.177], [7.738, 5.794, 6.14], [7.738, 9.677, 6.167], [7.739, 1.936, 6.17], [1.924, 5.778, 7.515], [5.815, 5.778, 7.515], [5.804, 9.682, 7.554], [1.933, 9.682, 7.554], [5.81, 1.934, 7.552], [1.928, 1.934, 7.552], [1.867, 7.702, 8.88], [5.87, 7.702, 8.881], [5.81, 0.007, 8.943], [1.928, 0.007, 8.943], [5.81, 3.88, 8.936], [1.928, 3.88, 8.936], [3.868, 7.846, 10.042], [7.738, 8.173, 10.223], [7.738, 10.733, 10.202], [7.738, 4.673, 10.246], [3.869, 4.662, 10.246], [3.869, 11.037, 10.312], [2.052, 6.38, 11.159], [5.686, 6.38, 11.159], [5.447, 9.299, 11.388], [2.29, 9.3, 11.386], [5.903, 0.534, 11.36], [1.834, 0.535, 11.359], [1.957, 3.464, 11.361], [5.781, 3.464, 11.362], [7.738, 10.456, 12.692], [-0.001, 5.043, 12.692], [3.868, 4.996, 12.786], [3.868, 2.0, 12.772], [7.738, 2.069, 12.753], [3.868, 10.89, 12.938], [7.737, 7.788, 12.883], [3.868, 7.756, 13.011], [5.983, 0.567, 14.181], [1.748, 0.564, 14.183], [1.908, 3.485, 14.164], [5.823, 3.485, 14.164], [5.843, 6.353, 14.258], [1.892, 6.353, 14.258], [1.97, 9.28, 14.284], [5.765, 9.282, 14.285], [7.738, 2.085, 15.735], [7.738, 7.857, 15.685], [3.867, 1.95, 15.542], [3.87, 7.771, 15.737], [7.736, 10.711, 15.701], [7.737, 4.86, 15.691], [3.867, 10.76, 15.688], [3.867, 4.901, 15.652], [1.96, 9.269, 17.142], [2.026, 3.463, 17.071], [5.78, 9.268, 17.146], [5.713, 3.462, 17.069], [1.943, 0.562, 17.073], [1.895, 6.352, 17.125], [5.796, 0.562, 17.071], [5.844, 6.352, 17.124], [7.734, 10.729, 18.527], [7.734, 4.836, 18.514], [3.865, 10.746, 18.547], [3.865, 4.952, 18.544], [7.738, 7.828, 18.491], [7.732, 2.019, 18.526], [3.867, 7.796, 18.511], [3.862, 1.991, 18.534]]}}, {"contact_face": "(110)", "contact_strains_percent": [2.5, -3.3], "area_angstrom2": 89.8, "formula": "Al54P48Pd55Sn16", "electron_barrier_eV": 0.81, "hole_barrier_eV": 1.44, "interface_energy_J_per_m2": 0.82, "rough_electron_barriers_at_the_semiconductors_upper_and_lower_faces_from_the_field_in_its_middle_eV": [0.75, 0.88], "depth_of_the_deepest_atom_whose_bonding_differs_from_the_bulks_angstrom": 4.0, "k_mesh": [6, 2, 1], "largest_force_eV_per_angstrom": 0.075, "relaxation_settled": true, "thickest_mixed_layer_angstrom": 1.8, "contact_atoms": 71, "contact_atoms_over_3.6_angstrom_from_the_semiconductors": 33, "structure_from_the_learned_potential": {"lattice_angstrom": [[3.869, 3.869, 0.0], [-11.608, 11.608, 0.0], [5.381, -6.048, 35.499]], "species": ["Pd", "Pd", "Pd", "Pd", "Pd", "Pd", "Pd", "Pd", "Sn", "Sn", "Sn", "Sn", "Pd", "Pd", "Pd", "Pd", "Al", "Al", "Pd", "Pd", "Pd", "Al", "Pd", "Pd", "Pd", "Al", "Al", "Al", "Pd", "P", "P", "P", "P", "P", "P", "Al", "Al", "Al", "Al", "Al", "Al", "P", "P", "P", "P", "P", "P", "Al", "Al", "Al", "Al", "Al", "Al", "P", "P", "P", "P", "P", "P", "Al", "Al", "Al", "Al", "Al", "Al", "P", "P", "P", "P", "P", "P", "Al", "Al", "Al", "Al", "Al", "Al", "P", "P", "P", "P", "P", "P", "Al", "Al", "Al", "Al", "Al", "Al", "P", "P", "P", "P", "P", "P", "Al", "Al", "Al", "Al", "Al", "Al", "P", "P", "P", "P", "P", "P", "Al", "Al", "Al", "Al", "Al", "Al", "P", "P", "P", "P", "P", "P", "Pd", "Pd", "Al", "Pd", "Al", "Al", "Pd", "Pd", "Al", "Al", "Pd", "Pd", "Pd", "Al", "Pd", "Pd", "Pd", "Pd", "Sn", "Sn", "Sn", "Sn", "Pd", "Pd", "Pd", "Pd", "Pd", "Pd", "Pd", "Pd", "Pd", "Sn", "Pd", "Sn", "Pd", "Sn", "Pd", "Sn", "Pd", "Pd", "Pd", "Pd", "Pd", "Pd", "Pd", "Pd", "Pd", "Sn", "Pd", "Sn", "Pd", "Sn", "Pd", "Sn"], "cartesian_positions_angstrom": [[-7.51, 7.826, -15.723], [-5.66, 9.793, -15.544], [0.528, 4.168, -15.646], [-4.587, 4.972, -15.519], [-8.395, 12.683, -15.602], [-1.452, 2.234, -15.494], [-2.693, 6.932, -15.344], [-10.382, 10.77, -15.388], [-1.674, 4.614, -14.24], [0.91, 1.659, -14.276], [-7.96, 10.377, -14.19], [-5.217, 7.444, -14.168], [-5.665, 12.078, -13.898], [0.136, 6.601, -13.792], [2.657, 3.881, -13.76], [-3.744, 9.86, -13.636], [-1.939, 8.077, -13.274], [-7.63, 13.447, -13.323], [-3.678, 5.56, -12.909], [-6.419, 9.123, -12.448], [-1.126, 2.628, -12.423], [0.627, 4.558, -12.233], [1.758, 2.156, -11.76], [-7.289, 11.629, -11.664], [-3.786, 7.898, -11.599], [-4.588, 11.476, -11.687], [3.627, 4.036, -11.477], [-3.243, 3.631, -11.448], [-5.975, 6.28, -11.526], [-3.764, 5.818, -10.393], [-7.686, 13.546, -10.387], [-7.754, 9.661, -10.386], [-0.158, 2.096, -10.214], [0.039, 5.685, -10.159], [-3.984, 9.682, -10.168], [-9.659, 13.579, -8.966], [-9.644, 9.663, -8.966], [-5.784, 5.81, -8.933], [-1.937, 5.805, -8.89], [-5.947, 9.632, -8.868], [1.892, 5.801, -8.744], [-9.67, 11.62, -7.606], [-5.819, 11.615, -7.552], [-1.925, 7.751, -7.553], [1.959, 3.826, -7.488], [-5.793, 7.707, -7.515], [-1.951, 3.904, -7.471], [-3.88, 11.598, -6.165], [-7.748, 11.617, -6.176], [-3.89, 3.875, -6.136], [-3.86, 7.744, -6.158], [0.038, -0.006, -6.158], [0.005, 3.867, -6.138], [-7.738, 9.673, -4.788], [-7.738, 13.542, -4.788], [-3.869, 5.804, -4.788], [-3.869, 9.673, -4.788], [0.0, 1.935, -4.788], [0.0, 5.804, -4.788], [-1.935, 9.673, -3.42], [-5.804, 9.673, -3.42], [1.935, 5.804, -3.42], [-1.935, 5.804, -3.42], [-5.804, 13.542, -3.42], [-9.673, 13.542, -3.42], [-5.804, 7.738, -2.052], [-5.804, 11.608, -2.052], [-1.935, 3.869, -2.052], [-1.935, 7.738, -2.052], [-9.673, 11.608, -2.052], [1.935, 3.869, -2.052], [-3.869, 3.869, -0.684], [-3.869, 7.738, -0.684], [0.0, 0.0, -0.684], [0.0, 3.869, -0.684], [-7.738, 7.738, -0.684], [-7.738, 11.608, -0.684], [-3.869, 5.804, 0.684], [-3.869, 9.673, 0.684], [0.0, 1.935, 0.684], [0.0, 5.804, 0.684], [-7.738, 9.673, 0.684], [-7.738, 13.542, 0.684], [1.935, 5.804, 2.052], [-1.935, 5.804, 2.052], [-5.804, 13.542, 2.052], [1.935, 1.935, 2.052], [-5.804, 5.804, 2.052], [-5.804, 9.673, 2.052], [-1.935, 3.869, 3.42], [-1.935, 7.738, 3.42], [-9.673, 11.608, 3.42], [1.935, 3.869, 3.42], [-5.804, 7.738, 3.42], [-5.804, 11.608, 3.42], [0.0, 0.0, 4.788], [0.0, 3.869, 4.788], [-7.738, 7.738, 4.788], [-7.738, 11.608, 4.788], [-3.869, 3.869, 4.788], [-3.869, 7.738, 4.788], [0.018, 1.923, 6.173], [-0.017, 5.811, 6.139], [-7.74, 9.684, 6.146], [-7.758, 13.54, 6.212], [-3.868, 5.8, 6.177], [-3.849, 9.669, 6.136], [-5.786, 9.766, 7.462], [1.92, 5.734, 7.481], [-5.778, 13.491, 7.517], [-1.945, 9.627, 7.521], [-1.923, 5.807, 7.527], [1.91, 1.956, 7.623], [-5.799, 7.796, 8.707], [-1.936, 3.81, 8.787], [-9.63, 11.532, 8.932], [1.819, 3.944, 9.025], [-5.67, 11.576, 9.016], [-1.944, 7.71, 9.028], [0.016, 0.323, 10.243], [-7.675, 11.156, 10.3], [-4.093, 7.776, 10.313], [-2.42, 9.699, 10.325], [-7.442, 8.362, 10.354], [-3.706, 3.912, 10.35], [-1.41, 5.734, 10.406], [-9.28, 13.508, 10.418], [-0.245, 3.295, 10.453], [-6.575, 13.481, 10.445], [1.397, 5.269, 11.087], [-5.135, 10.304, 11.199], [-3.896, 5.866, 11.823], [-9.675, 11.712, 12.124], [-5.894, 7.695, 12.3], [-8.551, 9.475, 12.306], [-2.057, 3.914, 12.415], [0.258, 1.953, 12.508], [2.545, 3.402, 12.804], [-3.345, 9.148, 12.882], [-0.56, 6.222, 12.904], [-6.703, 11.735, 12.947], [-6.786, 14.388, 14.181], [-0.991, 8.656, 14.218], [1.853, 5.666, 14.163], [-2.94, 6.748, 14.218], [-8.868, 12.599, 14.31], [-4.044, 11.517, 14.297], [-5.933, 9.574, 14.24], [-0.099, 3.816, 14.434], [-6.441, 11.994, 15.738], [-8.332, 10.051, 15.648], [2.372, 3.351, 15.728], [0.403, 1.39, 15.666], [-0.53, 6.26, 15.724], [-2.485, 4.316, 15.586], [-3.494, 9.118, 15.683], [-5.438, 7.173, 15.578], [-4.016, 11.504, 17.167], [-5.935, 9.554, 17.044], [-6.812, 14.462, 17.099], [-8.783, 12.554, 17.203], [1.936, 5.826, 16.985], [0.005, 3.885, 17.208], [-1.093, 8.65, 17.112], [-3.005, 6.692, 17.042], [-8.275, 10.135, 18.526], [-6.365, 12.087, 18.57], [0.374, 1.37, 18.517], [2.327, 3.28, 18.585], [-2.566, 4.265, 18.433], [-0.621, 6.23, 18.526], [-5.379, 7.213, 18.453], [-3.405, 9.132, 18.524]]}, "structure_relaxed_in_r2scan": {"lattice_angstrom": [[3.869, 3.869, 0.0], [-11.608, 11.608, 0.0], [5.346, -6.077, 35.496]], "species": ["Pd", "Pd", "Pd", "Pd", "Pd", "Pd", "Pd", "Pd", "Sn", "Sn", "Sn", "Sn", "Pd", "Pd", "Pd", "Pd", "Al", "Al", "Pd", "Pd", "Pd", "Al", "Pd", "Pd", "Pd", "Al", "Al", "Al", "Pd", "P", "P", "P", "P", "P", "P", "Al", "Al", "Al", "Al", "Al", "Al", "P", "P", "P", "P", "P", "P", "Al", "Al", "Al", "Al", "Al", "Al", "P", "P", "P", "P", "P", "P", "Al", "Al", "Al", "Al", "Al", "Al", "P", "P", "P", "P", "P", "P", "Al", "Al", "Al", "Al", "Al", "Al", "P", "P", "P", "P", "P", "P", "Al", "Al", "Al", "Al", "Al", "Al", "P", "P", "P", "P", "P", "P", "Al", "Al", "Al", "Al", "Al", "Al", "P", "P", "P", "P", "P", "P", "Al", "Al", "Al", "Al", "Al", "Al", "P", "P", "P", "P", "P", "P", "Pd", "Pd", "Al", "Pd", "Al", "Al", "Pd", "Pd", "Al", "Al", "Pd", "Pd", "Pd", "Al", "Pd", "Pd", "Pd", "Pd", "Sn", "Sn", "Sn", "Sn", "Pd", "Pd", "Pd", "Pd", "Pd", "Pd", "Pd", "Pd", "Pd", "Sn", "Pd", "Sn", "Pd", "Sn", "Pd", "Sn", "Pd", "Pd", "Pd", "Pd", "Pd", "Pd", "Pd", "Pd", "Pd", "Sn", "Pd", "Sn", "Pd", "Sn", "Pd", "Sn"], "cartesian_positions_angstrom": [[-7.529, 7.804, -15.761], [-5.662, 9.771, -15.491], [0.579, 4.199, -15.659], [-4.576, 4.956, -15.529], [-8.364, 12.717, -15.571], [-1.419, 2.266, -15.489], [-2.732, 6.936, -15.296], [-10.37, 10.823, -15.365], [-1.643, 4.631, -14.236], [0.927, 1.715, -14.315], [-7.934, 10.345, -14.205], [-5.243, 7.447, -14.153], [-5.671, 12.1, -13.911], [0.183, 6.605, -13.788], [2.712, 3.899, -13.736], [-3.715, 9.875, -13.627], [-1.921, 8.068, -13.274], [-7.585, 13.476, -13.307], [-3.679, 5.547, -12.904], [-6.368, 9.148, -12.41], [-1.098, 2.634, -12.424], [0.637, 4.565, -12.233], [1.761, 2.154, -11.779], [-7.304, 11.641, -11.666], [-3.775, 7.894, -11.594], [-4.571, 11.538, -11.725], [3.627, 4.032, -11.44], [-3.259, 3.614, -11.421], [-5.949, 6.246, -11.517], [-3.764, 5.785, -10.391], [-7.71, 13.552, -10.356], [-7.76, 9.66, -10.358], [-0.173, 2.097, -10.194], [0.052, 5.651, -10.145], [-4.012, 9.749, -10.224], [-9.686, 13.57, -8.965], [-9.647, 9.65, -8.955], [-5.798, 5.808, -8.964], [-1.936, 5.814, -8.908], [-5.939, 9.615, -8.874], [1.885, 5.793, -8.728], [-9.678, 11.611, -7.598], [-5.821, 11.598, -7.55], [-1.937, 7.754, -7.563], [1.945, 3.819, -7.48], [-5.8, 7.696, -7.518], [-1.961, 3.909, -7.476], [-3.882, 11.596, -6.17], [-7.75, 11.613, -6.18], [-3.899, 3.877, -6.147], [-3.865, 7.741, -6.166], [0.029, -0.006, -6.161], [-0.007, 3.867, -6.141], [-7.738, 9.673, -4.788], [-7.738, 13.542, -4.788], [-3.869, 5.804, -4.788], [-3.869, 9.673, -4.788], [0.0, 1.935, -4.788], [0.0, 5.804, -4.788], [-1.935, 9.673, -3.42], [-5.804, 9.673, -3.42], [1.935, 5.804, -3.42], [-1.935, 5.804, -3.42], [-5.804, 13.542, -3.42], [-9.673, 13.542, -3.42], [-5.804, 7.738, -2.052], [-5.804, 11.608, -2.052], [-1.935, 3.869, -2.052], [-1.935, 7.738, -2.052], [-9.673, 11.608, -2.052], [1.935, 3.869, -2.052], [-3.869, 3.869, -0.684], [-3.869, 7.738, -0.684], [0.0, 0.0, -0.684], [0.0, 3.869, -0.684], [-7.738, 7.738, -0.684], [-7.738, 11.608, -0.684], [-3.869, 5.804, 0.684], [-3.869, 9.673, 0.684], [0.0, 1.935, 0.684], [0.0, 5.804, 0.684], [-7.738, 9.673, 0.684], [-7.738, 13.542, 0.684], [1.935, 5.804, 2.052], [-1.935, 5.804, 2.052], [-5.804, 13.542, 2.052], [1.935, 1.935, 2.052], [-5.804, 5.804, 2.052], [-5.804, 9.673, 2.052], [-1.935, 3.869, 3.42], [-1.935, 7.738, 3.42], [-9.673, 11.608, 3.42], [1.935, 3.869, 3.42], [-5.804, 7.738, 3.42], [-5.804, 11.608, 3.42], [0.0, 0.0, 4.788], [0.0, 3.869, 4.788], [-7.738, 7.738, 4.788], [-7.738, 11.608, 4.788], [-3.869, 3.869, 4.788], [-3.869, 7.738, 4.788], [0.022, 1.922, 6.175], [-0.012, 5.808, 6.145], [-7.725, 9.686, 6.131], [-7.761, 13.54, 6.203], [-3.859, 5.8, 6.169], [-3.842, 9.674, 6.134], [-5.78, 9.776, 7.456], [1.927, 5.74, 7.483], [-5.77, 13.489, 7.494], [-1.933, 9.626, 7.526], [-1.923, 5.812, 7.541], [1.915, 1.949, 7.627], [-5.795, 7.807, 8.688], [-1.933, 3.81, 8.797], [-9.617, 11.504, 8.928], [1.777, 3.966, 9.024], [-5.647, 11.591, 8.979], [-1.938, 7.717, 9.024], [0.01, 0.262, 10.278], [-7.663, 11.175, 10.316], [-4.109, 7.805, 10.309], [-2.455, 9.701, 10.342], [-7.454, 8.336, 10.322], [-3.695, 3.893, 10.366], [-1.384, 5.752, 10.442], [-9.326, 13.501, 10.35], [-0.248, 3.357, 10.489], [-6.578, 13.478, 10.439], [1.415, 5.312, 11.09], [-5.116, 10.304, 11.208], [-3.913, 5.882, 11.773], [-9.664, 11.715, 12.107], [-5.913, 7.724, 12.286], [-8.547, 9.466, 12.281], [-2.107, 3.927, 12.456], [0.265, 1.951, 12.498], [2.532, 3.381, 12.784], [-3.35, 9.182, 12.894], [-0.567, 6.182, 12.935], [-6.699, 11.724, 12.958], [-6.793, 14.349, 14.152], [-0.988, 8.637, 14.206], [1.843, 5.622, 14.118], [-2.967, 6.771, 14.196], [-8.889, 12.562, 14.328], [-4.034, 11.536, 14.302], [-5.916, 9.573, 14.23], [-0.138, 3.787, 14.465], [-6.456, 11.977, 15.725], [-8.327, 10.029, 15.68], [2.389, 3.353, 15.69], [0.406, 1.408, 15.701], [-0.546, 6.246, 15.726], [-2.514, 4.324, 15.584], [-3.475, 9.135, 15.679], [-5.422, 7.172, 15.583], [-4.029, 11.512, 17.184], [-5.929, 9.547, 17.028], [-6.779, 14.469, 17.068], [-8.789, 12.58, 17.231], [1.944, 5.851, 16.941], [0.034, 3.878, 17.256], [-1.086, 8.638, 17.124], [-3.014, 6.681, 17.037], [-8.267, 10.157, 18.54], [-6.368, 12.09, 18.547], [0.349, 1.343, 18.549], [2.327, 3.253, 18.558], [-2.58, 4.259, 18.456], [-0.644, 6.214, 18.5], [-5.382, 7.21, 18.448], [-3.412, 9.116, 18.469]]}}, {"contact_face": "(100)", "contact_strains_percent": [-3.3, -3.3], "area_angstrom2": 74.9, "formula": "Al52P44Pd55Sn15", "electron_barrier_eV": 0.95, "hole_barrier_eV": 1.31, "interface_energy_J_per_m2": 0.72, "rough_electron_barriers_at_the_semiconductors_upper_and_lower_faces_from_the_field_in_its_middle_eV": [1.04, 0.85], "k_mesh": [4, 4, 1], "largest_force_eV_per_angstrom": 0.065, "relaxation_settled": true, "thickest_mixed_layer_angstrom": 2.3, "contact_atoms": 70, "contact_atoms_over_3.6_angstrom_from_the_semiconductors": 33, "structure_from_the_learned_potential": {"lattice_angstrom": [[3.869, 7.738, 0.0], [-7.738, 3.869, 0.0], [-1.057, 3.115, 40.315]], "species": ["Sn", "Sn", "Sn", "Sn", "Sn", "Pd", "Pd", "Pd", "Pd", "Pd", "Pd", "Pd", "Pd", "Al", "Pd", "Al", "Pd", "Al", "Pd", "Al", "Pd", "Al", "P", "P", "P", "Pd", "Pd", "Pd", "P", "Al", "Al", "Al", "Al", "Al", "P", "P", "P", "P", "P", "Al", "Al", "Al", "Al", "Al", "P", "P", "P", "P", "P", "Al", "Al", "Al", "Al", "Al", "P", "P", "P", "P", "P", "Al", "Al", "Al", "Al", "Al", "P", "P", "P", "P", "P", "Al", "Al", "Al", "Al", "Al", "P", "P", "P", "P", "P", "Al", "Al", "Al", "Al", "Al", "P", "P", "P", "P", "P", "Al", "Al", "Al", "Al", "Al", "P", "P", "P", "P", "P", "Al", "Al", "Al", "Al", "Al", "P", "P", "P", "P", "P", "Pd", "Al", "Pd", "Al", "Pd", "Pd", "Al", "Al", "Al", "Pd", "Al", "Pd", "Al", "Pd", "Pd", "Pd", "Pd", "Pd", "Pd", "Pd", "Pd", "Pd", "Sn", "Sn", "Sn", "Sn", "Sn", "Pd", "Pd", "Pd", "Pd", "Pd", "Pd", "Pd", "Pd", "Pd", "Pd", "Sn", "Sn", "Sn", "Sn", "Sn", "Pd", "Pd", "Pd", "Pd", "Pd", "Pd", "Pd", "Pd", "Pd", "Pd", "Pd", "Pd", "Pd", "Pd", "Pd"], "cartesian_positions_angstrom": [[3.266, 7.679, -14.906], [-2.135, 8.485, -14.908], [-2.679, 3.044, -14.868], [0.221, 5.343, -14.823], [-5.1, 5.911, -14.791], [-4.861, 8.648, -14.771], [-2.48, 5.793, -14.656], [0.559, 8.178, -14.636], [0.081, 2.638, -14.38], [-5.885, 3.447, -13.92], [2.027, 6.591, -12.812], [-0.719, 6.655, -12.644], [-3.405, 4.063, -12.579], [-0.651, 9.406, -12.605], [-3.246, 9.044, -12.464], [2.011, 4.144, -12.494], [-1.806, 1.649, -12.469], [-3.126, 6.495, -12.22], [-5.77, 5.626, -12.013], [-7.555, 3.815, -11.862], [-0.338, 3.957, -11.84], [0.832, 7.923, -10.929], [-0.13, 1.984, -10.512], [-0.094, 5.774, -10.363], [-3.901, 4.971, -10.281], [-4.423, 7.485, -10.333], [-1.623, 7.963, -10.348], [-3.771, 2.538, -10.329], [-3.705, 9.798, -10.166], [-5.912, 5.713, -9.052], [1.932, 5.786, -8.99], [-2.033, 5.737, -8.947], [-1.917, 1.945, -8.857], [-1.766, 9.843, -8.744], [-5.794, 7.692, -7.644], [1.929, 7.702, -7.55], [-1.936, 7.731, -7.574], [-1.902, 3.868, -7.485], [-5.838, 3.98, -7.422], [-0.011, 7.727, -6.169], [-3.853, 3.885, -6.128], [-3.881, 7.736, -6.193], [-0.042, -0.001, -6.12], [0.043, 3.866, -6.158], [0.0, 9.673, -4.788], [-3.869, 5.804, -4.788], [-3.869, 9.673, -4.788], [0.0, 1.935, -4.788], [0.0, 5.804, -4.788], [1.935, 5.804, -3.42], [-1.935, 1.935, -3.42], [-1.935, 5.804, -3.42], [-1.935, 9.673, -3.42], [-5.804, 5.804, -3.42], [1.935, 7.738, -2.052], [-1.935, 3.869, -2.052], [-1.935, 7.738, -2.052], [-5.804, 3.869, -2.052], [1.935, 3.869, -2.052], [-3.869, 7.738, -0.684], [0.0, 0.0, -0.684], [0.0, 3.869, -0.684], [0.0, 7.738, -0.684], [-3.869, 3.869, -0.684], [-3.869, 9.673, 0.684], [0.0, 1.935, 0.684], [0.0, 5.804, 0.684], [-3.869, 1.935, 0.684], [-3.869, 5.804, 0.684], [-1.935, 5.804, 2.052], [-1.935, 9.673, 2.052], [-5.804, 5.804, 2.052], [1.935, 5.804, 2.052], [-1.935, 1.935, 2.052], [-1.935, 7.738, 3.42], [-5.804, 3.869, 3.42], [1.935, 3.869, 3.42], [1.935, 7.738, 3.42], [-1.935, 3.869, 3.42], [0.0, 3.869, 4.788], [0.0, 7.738, 4.788], [-3.869, 3.869, 4.788], [-3.869, 7.738, 4.788], [0.0, 0.0, 4.788], [0.001, 5.806, 6.152], [-3.851, 1.932, 6.161], [-3.873, 5.804, 6.167], [-3.88, 9.673, 6.156], [-0.007, 1.934, 6.163], [-1.931, 9.667, 7.497], [-1.925, 5.803, 7.523], [-5.815, 5.812, 7.532], [1.924, 5.815, 7.532], [-1.926, 1.921, 7.557], [-5.819, 3.85, 8.873], [-1.914, 7.75, 8.879], [1.917, 3.887, 8.898], [-1.931, 3.872, 8.906], [1.935, 7.723, 8.948], [-3.86, 7.744, 10.217], [-3.894, 3.9, 10.227], [-0.001, 3.919, 10.287], [-3.838, 11.51, 10.293], [-0.02, 7.766, 10.313], [-4.003, 5.835, 11.56], [0.012, 1.877, 11.627], [-3.715, 2.006, 11.638], [-0.07, 5.856, 11.674], [-3.787, 9.572, 11.699], [-1.687, 8.736, 12.826], [-2.132, 5.852, 12.952], [1.899, 6.032, 13.09], [-5.823, 6.078, 13.105], [-7.133, 3.777, 13.155], [-0.075, 3.878, 13.167], [-1.825, 1.979, 13.2], [-4.378, 3.083, 13.756], [-3.851, 8.699, 14.056], [0.45, 8.294, 14.695], [-0.035, 5.715, 14.868], [-2.344, 4.071, 14.853], [2.789, 7.202, 15.038], [-2.291, 7.065, 15.105], [-5.739, 7.715, 15.175], [-0.224, 1.832, 15.225], [-5.202, 4.955, 15.171], [-2.181, 10.051, 15.356], [-4.065, 3.359, 17.162], [-3.706, 8.771, 17.131], [-1.187, 5.654, 17.18], [1.933, 8.05, 17.19], [-0.837, 8.432, 17.186], [-3.974, 6.138, 17.201], [-1.414, 2.989, 17.308], [-6.906, 3.995, 17.272], [1.464, 5.306, 17.423], [-3.107, 1.871, 19.326], [-5.416, 4.982, 19.256], [-0.035, 4.172, 19.337], [-2.362, 7.29, 19.246], [3.085, 6.522, 19.313], [-0.382, 1.482, 19.323], [-2.733, 4.584, 19.329], [-5.067, 7.658, 19.332], [0.342, 6.915, 19.294], [-1.959, 10.003, 19.179], [-1.593, 3.033, 21.394], [-3.882, 6.134, 21.378], [1.533, 5.352, 21.391], [-0.8, 8.454, 21.355], [-6.992, 3.816, 21.389], [1.896, 8.059, 21.39], [-4.329, 3.421, 21.375], [1.141, 2.654, 21.414], [-1.177, 5.745, 21.393], [-3.457, 8.853, 21.36], [-3.154, 1.864, 23.46], [-5.452, 5.014, 23.516], [-0.013, 4.184, 23.555], [-2.312, 7.305, 23.478], [3.061, 6.503, 23.422], [-0.433, 1.506, 23.47], [-2.738, 4.593, 23.454], [-5.02, 7.672, 23.481], [0.348, 6.869, 23.458], [-1.964, 10.028, 23.491]]}, "structure_relaxed_in_r2scan": {"lattice_angstrom": [[3.869, 7.738, 0.0], [-7.738, 3.869, 0.0], [-0.972, 3.059, 40.389]], "species": ["Sn", "Sn", "Sn", "Sn", "Sn", "Pd", "Pd", "Pd", "Pd", "Pd", "Pd", "Pd", "Pd", "Al", "Pd", "Al", "Pd", "Al", "Pd", "Al", "Pd", "Al", "P", "P", "P", "Pd", "Pd", "Pd", "P", "Al", "Al", "Al", "Al", "Al", "P", "P", "P", "P", "P", "Al", "Al", "Al", "Al", "Al", "P", "P", "P", "P", "P", "Al", "Al", "Al", "Al", "Al", "P", "P", "P", "P", "P", "Al", "Al", "Al", "Al", "Al", "P", "P", "P", "P", "P", "Al", "Al", "Al", "Al", "Al", "P", "P", "P", "P", "P", "Al", "Al", "Al", "Al", "Al", "P", "P", "P", "P", "P", "Al", "Al", "Al", "Al", "Al", "P", "P", "P", "P", "P", "Al", "Al", "Al", "Al", "Al", "P", "P", "P", "P", "P", "Pd", "Al", "Pd", "Al", "Pd", "Pd", "Al", "Al", "Al", "Pd", "Al", "Pd", "Al", "Pd", "Pd", "Pd", "Pd", "Pd", "Pd", "Pd", "Pd", "Pd", "Sn", "Sn", "Sn", "Sn", "Sn", "Pd", "Pd", "Pd", "Pd", "Pd", "Pd", "Pd", "Pd", "Pd", "Pd", "Sn", "Sn", "Sn", "Sn", "Sn", "Pd", "Pd", "Pd", "Pd", "Pd", "Pd", "Pd", "Pd", "Pd", "Pd", "Pd", "Pd", "Pd", "Pd", "Pd"], "cartesian_positions_angstrom": [[3.196, 7.764, -15.039], [-2.247, 8.553, -14.998], [-2.831, 3.1, -14.956], [0.157, 5.371, -14.982], [-5.192, 5.938, -14.835], [-4.952, 8.672, -14.842], [-2.53, 5.855, -14.72], [0.411, 8.168, -14.722], [-0.04, 2.717, -14.57], [-6.002, 3.47, -13.964], [2.082, 6.704, -12.934], [-0.598, 6.37, -12.646], [-3.514, 4.126, -12.629], [-0.71, 9.456, -12.696], [-3.34, 9.08, -12.524], [1.914, 4.248, -12.519], [-1.928, 1.744, -12.716], [-3.064, 6.529, -12.307], [-5.852, 5.686, -12.116], [-7.608, 3.83, -11.782], [-0.343, 3.794, -11.705], [0.865, 7.944, -11.083], [-0.034, 1.89, -10.357], [-0.06, 5.77, -10.34], [-3.865, 5.03, -10.296], [-4.422, 7.484, -10.457], [-1.604, 8.027, -10.694], [-3.724, 2.548, -10.405], [-3.689, 9.768, -10.133], [-5.813, 5.723, -8.984], [1.95, 5.785, -8.953], [-2.0, 5.764, -8.936], [-1.958, 1.928, -8.858], [-1.691, 9.747, -8.79], [-5.782, 7.702, -7.593], [1.939, 7.705, -7.533], [-1.924, 7.718, -7.528], [-1.892, 3.869, -7.498], [-5.796, 3.918, -7.449], [0.0, 7.724, -6.154], [-3.837, 3.88, -6.137], [-3.867, 7.741, -6.172], [-0.009, -0.006, -6.139], [0.04, 3.864, -6.155], [0.0, 9.673, -4.788], [-3.869, 5.804, -4.788], [-3.869, 9.673, -4.788], [0.0, 1.935, -4.788], [0.0, 5.804, -4.788], [1.935, 5.804, -3.42], [-1.935, 1.935, -3.42], [-1.935, 5.804, -3.42], [-1.935, 9.673, -3.42], [-5.804, 5.804, -3.42], [1.935, 7.738, -2.052], [-1.935, 3.869, -2.052], [-1.935, 7.738, -2.052], [-5.804, 3.869, -2.052], [1.935, 3.869, -2.052], [-3.869, 7.738, -0.684], [0.0, 0.0, -0.684], [0.0, 3.869, -0.684], [0.0, 7.738, -0.684], [-3.869, 3.869, -0.684], [-3.869, 9.673, 0.684], [0.0, 1.935, 0.684], [0.0, 5.804, 0.684], [-3.869, 1.935, 0.684], [-3.869, 5.804, 0.684], [-1.935, 5.804, 2.052], [-1.935, 9.673, 2.052], [-5.804, 5.804, 2.052], [1.935, 5.804, 2.052], [-1.935, 1.935, 2.052], [-1.935, 7.738, 3.42], [-5.804, 3.869, 3.42], [1.935, 3.869, 3.42], [1.935, 7.738, 3.42], [-1.935, 3.869, 3.42], [0.0, 3.869, 4.788], [0.0, 7.738, 4.788], [-3.869, 3.869, 4.788], [-3.869, 7.738, 4.788], [0.0, 0.0, 4.788], [-0.002, 5.808, 6.148], [-3.862, 1.932, 6.159], [-3.876, 5.805, 6.164], [-3.881, 9.673, 6.153], [-0.015, 1.933, 6.157], [-1.94, 9.669, 7.508], [-1.928, 5.814, 7.523], [-5.824, 5.806, 7.527], [1.921, 5.817, 7.53], [-1.936, 1.923, 7.552], [-5.837, 3.856, 8.881], [-1.924, 7.752, 8.888], [1.902, 3.88, 8.883], [-1.951, 3.88, 8.89], [1.934, 7.726, 8.94], [-3.884, 7.732, 10.211], [-3.907, 3.912, 10.225], [-0.024, 3.912, 10.267], [-3.855, 11.512, 10.308], [-0.014, 7.775, 10.306], [-4.013, 5.836, 11.58], [-0.0, 1.892, 11.625], [-3.678, 2.024, 11.613], [-0.09, 5.85, 11.638], [-3.807, 9.563, 11.677], [-1.658, 8.756, 12.828], [-2.114, 5.878, 12.95], [1.897, 6.005, 13.091], [-5.847, 6.094, 13.113], [-7.105, 3.762, 13.204], [-0.076, 3.904, 13.235], [-1.87, 2.104, 13.161], [-4.392, 3.093, 13.769], [-3.81, 8.763, 14.061], [0.46, 8.377, 14.722], [-0.019, 5.78, 14.868], [-2.381, 4.113, 14.863], [2.74, 7.228, 14.998], [-2.26, 7.095, 15.117], [-5.711, 7.742, 15.166], [-0.29, 1.842, 15.177], [-5.242, 4.966, 15.186], [-2.136, 10.022, 15.396], [-4.068, 3.368, 17.197], [-3.67, 8.726, 17.183], [-1.161, 5.648, 17.193], [1.97, 8.044, 17.209], [-0.812, 8.429, 17.223], [-3.943, 6.1, 17.194], [-1.42, 2.988, 17.313], [-6.904, 3.969, 17.268], [1.496, 5.296, 17.432], [-3.095, 1.847, 19.316], [-5.397, 4.94, 19.253], [-0.011, 4.15, 19.323], [-2.333, 7.266, 19.27], [3.111, 6.499, 19.314], [-0.375, 1.456, 19.32], [-2.708, 4.568, 19.338], [-5.034, 7.626, 19.337], [0.366, 6.894, 19.29], [-1.945, 9.977, 19.186], [-1.574, 3.022, 21.374], [-3.881, 6.117, 21.36], [1.544, 5.326, 21.366], [-0.792, 8.431, 21.355], [-6.974, 3.811, 21.389], [1.911, 8.036, 21.396], [-4.309, 3.39, 21.385], [1.154, 2.634, 21.41], [-1.167, 5.724, 21.406], [-3.445, 8.848, 21.373], [-3.132, 1.854, 23.463], [-5.448, 4.994, 23.519], [0.008, 4.175, 23.552], [-2.322, 7.281, 23.474], [3.059, 6.481, 23.441], [-0.424, 1.493, 23.47], [-2.744, 4.586, 23.451], [-5.025, 7.661, 23.496], [0.362, 6.856, 23.449], [-1.954, 10.009, 23.486]]}}], "notes_on_the_results": {"notes": ["in 2 of its 4 cells the two crystals have mixed, so the interface isn't abrupt: the barrier there is that of the mixed layer found, and not of the contact's own crystal and face, and the interface energy includes the heat of that reaction, as far as this thin cell and short search let it go", "the search could add or remove atoms at the chemical potentials given, as if from a reservoir, and the interface energy includes what that gained; had the two crystals been their only source, with pure elements left over, the same cells would give 1.29 J/m², or less if those elements reacted in turn"]}, "run_times": ["structure search with the learned potential PET-MAD, 4 runs (122 to 173 atoms): 720 to 1,417 s each on 16 vCPUs (AMD EPYC).", "r²SCAN relaxation in our DFT code, 4 runs (122 to 173 atoms): 131 to 361 s each on 16 vCPUs (AMD EPYC).", "r²SCAN single point in our DFT code (122 atoms): 358 s on 16 vCPUs (AMD EPYC).", "r²SCAN single point in our DFT code, 3 runs (166 to 173 atoms): 139 to 309 s each on 16 vCPUs (AMD EPYC, Intel Xeon)."]}